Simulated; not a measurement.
{"formula": "Zr2Rh5Sb", "space_group": "Pbam", "property": "band gap", "method": {"name": "HSE06, without phonons or spin–orbit coupling, but for the values that name the coupling", "program": "dft", "known_error": "In our tests HSE06 closed several narrow gaps, of up to 0.3 eV, and an optical one of 0.75 eV. A zero can also be false where the real crystal has a lower symmetry."}, "caution": "The crystal's structure or ground state is in some doubt; see the notes after the results.", "values": {"band_gap_eV": 0.0, "band_gap_with_spin_orbit_eV": 0.0}, "structure": {"cell": {"a": 5.638, "b": 11.031, "c": 4.12}, "sites": [["Zr", "4g", 0.1765, 0.1441, 0], ["Rh", "2b", 0, 0, 0.5], ["Rh", "4g", 0.199, 0.3882, 0], ["Rh", "4h", 0.0637, 0.7467, 0.5], ["Sb", "2d", 0, 0.5, 0.5]], "relaxed_in": "r²SCAN", "starting_structure": "a guess, made by putting other elements into another crystal's structure, and relaxing or resizing it with learned potentials"}, "ground_state": {"method": "r²SCAN", "program": "dft", "energy_above_hull_meV_per_atom": 0, "band_gap_eV": 0.0, "band_gap_with_spin_orbit_eV": 0.0, "magnetic_order": "none"}, "notes_on_the_results": {"notes": ["The valence and conduction bands overlap, by at least 0.17 eV.", "When HSE06 is made self-consistent with spin–orbit coupling, any gap is still under 0.05 eV.", "The remaining notes are on the crystal's structure and ground state.", "The ground state's bands, in r²SCAN, touch or overlap only slightly, and that functional can close a real gap."]}, "run_times": {"this_property": ["HSE06 single point with band energies (16 atoms, 64 k-points, bands at 10 k-points): 60 s on 16 vCPUs (AMD EPYC).", "HSE06+SOC single point with band energies (16 atoms, 64 k-points, bands at 3 k-points): 10 min on 16 vCPUs (AMD EPYC).", "Together these used 3.0 vCPU-hours."]}}